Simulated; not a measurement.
{"formula": "TiV2Se4S2", "space_group": "P3m1", "property": "magnetic ground state among collinear orders", "method": {"name": "r²SCAN+rVV10", "program": "dft", "known_error": "On metals of V to Ni other than oxides and halides in our tests, it told rightly whether a magnet has a net moment or is an antiferromagnet in 82 of 96, made strong magnets' net moments 14% too large on average, and gave moments to 13 of 22 that have no magnetic order. Its competing phases and elements may have used any of our builds. Put on one zero, their energies agreed within 0.13 meV per atom in nine of ten, but about one magnetic run in fifty ended in another state."}, "notes": ["The moments are spins alone, and a site's is that within a sphere whose radius is about 0.4 of its atom's shortest bond.", "A label such as V1 counts that element's sites, in the structure's order.", "The polarisation is averaged over about 0.1 eV.", "Moments that are too large can reverse the polarisation's sign, as they do in iron.", "In our tests, without rVV10, r²SCAN made most magnetic metals' net moments too large, a few by over half. A weak moment can be several times too large, and even a large one may not be real."], "caution": "Some of these results are doubtful; see the notes after them.", "values": {"magnetic_order": "ferromagnetic", "kind_of_order_is_decided_in_this_method": false, "net_moment_μB_per_formula_unit": 1.95, "magnetisation_T": 0.12, "site_moments_μB": {"V1": 1.03, "V2": 1.03, "Se1": -0.1, "Se2": -0.09, "Se3": -0.09, "Se4": -0.1}, "spin_polarisation_at_fermi_level_percent": 7, "list_of_orders": [{"order": "spins opposed in none of the V1–V1 pairs at 3.33 Å, none of the V2–V2 pairs at 3.33 Å, none of the V1–V2 pairs at 6.68 Å and all at 13.14 Å", "energy_meV_per_magnetic_atom": 0.0}, {"order": "parallel spins", "energy_meV_per_magnetic_atom": 0}, {"order": "spins opposed in none of the V1–V1 pairs at 3.33 Å, none of the V2–V2 pairs at 3.33 Å, all of the V1–V2 pairs at 6.68 Å and none at 13.14 Å", "energy_meV_per_magnetic_atom": 0.1}]}, "structure": {"cell": {"a": 3.333, "c": 19.4}, "sites": [["Ti", "1a", 0, 0, 0], ["V", "1a", 0, 0, 0.3478], ["V", "1b", "1/3", "2/3", 0.6776], ["Se", "1a", 0, 0, 0.5962], ["Se", "1a", 0, 0, 0.7592], ["Se", "1b", "1/3", "2/3", 0.2663], ["Se", "1b", "1/3", "2/3", 0.4293], ["S", "1b", "1/3", "2/3", 0.077], ["S", "1b", "1/3", "2/3", 0.9226]], "relaxed_in": "r²SCAN+rVV10", "starting_structure": "a calculated one from the Alexandria database"}, "ground_state": {"method": "r²SCAN+rVV10", "program": "dft", "energy_above_hull_meV_per_atom": 84}, "notes_on_the_results": {"notes": ["By their coarse meshes of k-points, the list's energies can be several meV off.", "The magnetic order is undecided, since the lowest states are too close to rank with confidence. One of them has opposed spins and no net moment, and the values are for another.", "This is the lowest state found from 18 collinear starts. The list's distances and energies, per V, are from rougher runs with fewer k-points, on the structure relaxed from parallel spins. The list leaves out further states, from +0.1 up.", "The minority spin has a gap of 0.23 eV, with the Fermi level within 0.05 eV of its upper edge.", "The ground state's bands, in r²SCAN+rVV10, touch or overlap only slightly, and that functional can close a real gap."]}}